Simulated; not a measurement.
{"formula": "Ba9Nb2O(CN2)N8", "space_group": "P-1", "property": "electric field gradients and quadrupole couplings", "method": {"name": "r²SCAN", "program": "dft", "known_error": "In our tests on 74 crystals, 83 quadrupole couplings of various elements lay typically 10% from the measured ones, and within 25% four times in five, though small ones can be far off."}, "notes": ["The gradients are for atoms at rest. Vzz is the tensor's principal value of largest size. A coupling is the size of eQVzz/h, for the isotope's tabulated quadrupole moment Q (Stone, IAEA, INDC(NDS)-0833, 2021). A site's number counts its element's sites in the structure's order.", "The remaining notes are on the crystal's structure and ground state.", "The gap in r²SCAN is typically 20 to 30% too narrow, by our tests."], "caution": "Some of these results are doubtful; see the notes after them.", "values": {"sites": {"Ba1": {"Vzz_1e21_V_per_m2": -11.3, "asymmetry": 0.81, "isotope": "137Ba", "quadrupole_coupling_size_MHz": 64.2, "highest_NQR_line_MHz": 35.4}, "Ba2": {"Vzz_1e21_V_per_m2": -10.5, "asymmetry": 0.67, "isotope": "137Ba", "quadrupole_coupling_size_MHz": 60.0, "highest_NQR_line_MHz": 32.2}, "Ba3": {"Vzz_1e21_V_per_m2": -7.76, "asymmetry": 0.84, "isotope": "137Ba", "quadrupole_coupling_size_MHz": 44.3, "highest_NQR_line_MHz": 24.6}, "Ba4": {"Vzz_1e21_V_per_m2": 11.6, "asymmetry": 0.76, "isotope": "137Ba", "quadrupole_coupling_size_MHz": 66.1, "highest_NQR_line_MHz": 36.1}, "Ba5": {"Vzz_1e21_V_per_m2": -17.4, "asymmetry": 0.88, "isotope": "137Ba", "quadrupole_coupling_size_MHz": 99.0, "highest_NQR_line_MHz": 55.6}, "Ba6": {"Vzz_1e21_V_per_m2": -19.9, "asymmetry": 0.83, "isotope": "137Ba", "quadrupole_coupling_size_MHz": 113, "highest_NQR_line_MHz": 62.8}, "Ba7": {"Vzz_1e21_V_per_m2": 10.3, "asymmetry": 0.25, "isotope": "137Ba", "quadrupole_coupling_size_MHz": 59.0, "highest_NQR_line_MHz": 29.8}, "Ba8": {"Vzz_1e21_V_per_m2": -8.88, "asymmetry": 0.52, "isotope": "137Ba", "quadrupole_coupling_size_MHz": 50.7, "highest_NQR_line_MHz": 26.5}, "Ba9": {"Vzz_1e21_V_per_m2": 8.35, "asymmetry": 0.62, "isotope": "137Ba", "quadrupole_coupling_size_MHz": 47.7, "highest_NQR_line_MHz": 25.3}, "Nb1": {"Vzz_1e21_V_per_m2": 2.61, "asymmetry": 0.47, "Vzz_axis": "at 46° to its shortest bond (to N)", "isotope": "93Nb", "quadrupole_coupling_size_MHz": 20.2, "highest_NQR_line_MHz": 3.3}, "Nb2": {"Vzz_1e21_V_per_m2": -5.25, "asymmetry": 0.23, "Vzz_axis": "at 81° to its shortest bond (to N)", "isotope": "93Nb", "quadrupole_coupling_size_MHz": 40.6, "highest_NQR_line_MHz": 6.74}, "C": {"Vzz_1e21_V_per_m2": -3.82, "asymmetry": 0.01}, "O": {"Vzz_1e21_V_per_m2": 1.61, "asymmetry": 0.66, "isotope": "17O", "quadrupole_coupling_size_MHz": 0.994, "highest_NQR_line_MHz": 0.278}, "N1": {"Vzz_1e21_V_per_m2": -2.38, "asymmetry": 0.07, "isotope": "14N", "quadrupole_coupling_size_MHz": 1.18, "highest_NQR_line_MHz": 0.904}, "N2": {"Vzz_1e21_V_per_m2": 0.97, "asymmetry": 0.99, "isotope": "14N", "quadrupole_coupling_size_MHz": 0.479, "highest_NQR_line_MHz": 0.478}, "N3": {"Vzz_1e21_V_per_m2": 1.25, "asymmetry": 0.64, "isotope": "14N", "quadrupole_coupling_size_MHz": 0.616, "highest_NQR_line_MHz": 0.56}, "N4": {"Vzz_1e21_V_per_m2": 2.48, "asymmetry": 0.85, "isotope": "14N", "quadrupole_coupling_size_MHz": 1.23, "highest_NQR_line_MHz": 1.18}, "N5": {"Vzz_1e21_V_per_m2": -2.02, "asymmetry": 0.07, "isotope": "14N", "quadrupole_coupling_size_MHz": 0.999, "highest_NQR_line_MHz": 0.766}, "N6": {"Vzz_1e21_V_per_m2": -1.77, "asymmetry": 0.27, "isotope": "14N", "quadrupole_coupling_size_MHz": 0.876, "highest_NQR_line_MHz": 0.716}, "N7": {"Vzz_1e21_V_per_m2": 1.07, "asymmetry": 0.71, "isotope": "14N", "quadrupole_coupling_size_MHz": 0.527, "highest_NQR_line_MHz": 0.489}, "N8": {"Vzz_1e21_V_per_m2": -3.14, "asymmetry": 0.34, "isotope": "14N", "quadrupole_coupling_size_MHz": 1.55, "highest_NQR_line_MHz": 1.3}, "N9": {"Vzz_1e21_V_per_m2": -2.25, "asymmetry": 0.46, "isotope": "14N", "quadrupole_coupling_size_MHz": 1.11, "highest_NQR_line_MHz": 0.959}, "N10": {"Vzz_1e21_V_per_m2": -2.09, "asymmetry": 0.55, "isotope": "14N", "quadrupole_coupling_size_MHz": 1.03, "highest_NQR_line_MHz": 0.918}}}, "structure": {"cell": {"a": 8.021, "b": 9.64, "c": 12.656, "alpha": 76.04, "beta": 85.77, "gamma": 87.89}, "sites": [["Ba", "2i", 0.0012, 0.1796, 0.0803], ["Ba", "2i", 0.03, 0.879, 0.3719], ["Ba", "2i", 0.0382, 0.5696, 0.2266], ["Ba", "2i", 0.2341, 0.791, 0.6582], ["Ba", "2i", 0.2449, 0.4859, 0.4982], ["Ba", "2i", 0.3257, 0.9183, 0.1187], ["Ba", "2i", 0.4673, 0.2593, 0.1179], ["Ba", "2i", 0.4858, 0.4313, 0.7763], ["Ba", "2i", 0.4908, 0.1167, 0.6079], ["Nb", "2i", 0.23, 0.1353, 0.8368], ["Nb", "2i", 0.2325, 0.2022, 0.3795], ["C", "2i", 0.2381, 0.558, 0.9657], ["O", "2i", 0.283, 0.6994, 0.3227], ["N", "2i", 0.0057, 0.8655, 0.1212], ["N", "2i", 0.0437, 0.3294, 0.4152], ["N", "2i", 0.1973, 0.5751, 0.8713], ["N", "2i", 0.2122, 0.1307, 0.2477], ["N", "2i", 0.2378, 0.032, 0.4986], ["N", "2i", 0.2592, 0.2947, 0.7062], ["N", "2i", 0.2858, 0.5517, 0.0573], ["N", "2i", 0.3012, 0.9537, 0.8006], ["N", "2i", 0.3568, 0.1726, 0.9533], ["N", "2i", 0.4402, 0.3068, 0.378]], "relaxed_in": "r²SCAN", "starting_structure": "a measured one from the Crystallography Open Database"}, "ground_state": {"method": "r²SCAN", "program": "dft", "energy_above_hull_meV_per_atom": 0, "magnetic_order": "none"}, "notes_on_the_results": {"notes": ["By Löwdin's projections, Nb1's d orbitals hold 3.65 electrons, and dxy + dx²−y² − (dxz + dyz)/2 − dz² is +0.03, with z along the axis of Vzz; Nb2's d orbitals hold 3.61 electrons, and dxy + dx²−y² − (dxz + dyz)/2 − dz² is −0.03, with z along the axis of Vzz. These counts move charge from anions to cations, so they compare only between sites with like neighbours, and to about 0.03 electron. A positive imbalance makes Vzz more positive, but uneven p orbitals, which aren't counted, often outweigh it.", "Where the asymmetry is near 1, Vzz's sign and axis say little."]}, "run_times": {"this_property": ["r²SCAN single point with electric field gradients (46 atoms, 48 k-points): 38 s on 16 vCPUs (AMD EPYC).", "r²SCAN single point (46 atoms, 48 k-points): 64 s on 16 vCPUs (AMD EPYC).", "Together these used 27 vCPU-minutes."]}}